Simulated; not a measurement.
{"formula": "CaSe", "space_group": "Fm-3m", "property": "relaxed structure and ground state", "method": {"name": "LAK", "program": "VASP 6.6.1", "in_general": "The crystal is relaxed with density functional theory in VASP, a plane-wave PAW code, using LAK, a meta-GGA functional, with spin. DFT starts from a learned potential's guess (PET-MAD or PET-OMat) where that lies near the starting structure, and from the starting structure too where the guess goes far. A few collinear magnetic orders are tried wherever a moment survives, and the relaxation keeps the starting symmetry unless such an order lowers it. All this is at 0 K, for perfectly ordered crystals, without zero-point energy, spin–orbit coupling, a Hubbard U or long-range dispersion forces. VASP gives the energies, forces and stresses, and our own optimiser moves the atoms and the cell, with the stress corrected for the finite cutoff."}, "structure": {"cell": {"a": 5.975}, "sites": [["Ca", "4a", 0, 0, 0], ["Se", "4b", 0.5, 0.5, 0.5]], "relaxed_in": "LAK", "starting_structure": "a measured one from the Crystallography Open Database", "before_relaxation": {"space_group": "Fm-3m", "cell": {"a": 5.91}, "sites": [["Ca", "4a", 0, 0, 0], ["Se", "4b", 0.5, 0.5, 0.5]]}}, "values": {"volume_Å3_per_atom": 26.67, "density_g_per_cm3": 3.71, "formation_energy_eV_per_atom": -2.234, "band_gap_eV": 2.81, "least_direct_gap_eV": 3.7, "magnetic_order": "none"}, "measured": ["Measured at an unlisted temperature: a = 5.910 Å (Wyckoff, Crystal Structures, volume 1, 1963; COD 9008607). That cell is probably in the old kX units, and so may be 0.2% too short. The relaxed volume is 3.3% larger."], "notes_on_the_results": {"notes": ["Relaxed CaSe: space group Fm-3m, 2 atoms in the primitive cell, 26.67 Å³ per atom, 3.71 g/cm³", "Neighbours: Ca has 6 Se at 2.99 Å [CaSe₆ octahedron]. Se has 6 Ca at 2.99 Å.", "Formation energy: −2.234 eV per atom, from fcc Ca (space group Fm-3m) and trigonal Se (space group P3_121).", "Magnetism: no moments survive from a start with parallel spins.", "Band gap (LAK): 2.81 eV, indirect, from Γ to X. The least direct gap is 3.70 eV, at X."]}, "run_times": {"this_calculation": ["The learned potential PET-MAD, first guess at the structure, which DFT may not use (2 atoms): 12 s on 4 vCPUs (Intel Xeon).", "VASP, LAK single point, 2 runs (2 atoms): 11 s (5×5×5 k-mesh, spin-polarised, light settings) and 13 s (7×7×7 k-mesh) on 4 vCPUs (AMD EPYC).", "The learned potential PET-OMat, finite-difference Hessian to precondition DFT's relaxation (2 atoms): 8 s on 4 vCPUs (AMD EPYC).", "VASP, LAK relaxation (2 atoms, 5×5×5 k-mesh, 3 steps): 29 s on 4 vCPUs (AMD EPYC).", "VASP, LAK single point with band energies (2 atoms, 6×6×6 k-mesh, bands at 52 k-points): 39 s on 4 vCPUs (AMD EPYC).", "Together these used 7.5 vCPU-minutes."]}}